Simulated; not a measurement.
{"formula": "Na3FeSiO4(BO3)", "space_group": "P2_1/m", "property": "altermagnetism and spin splitting", "method": {"name": "r²SCAN+U (U = 2.5 eV on Fe)", "program": "dft", "known_error": "Its classing of a given order agreed with a second analysis for all 137 antiferromagnets in our tests, so it is as sure as the calculated order and structure."}, "notes": ["The remaining notes are on the crystal's structure and ground state.", "In our tests on oxides, the gap in r²SCAN with a U missed measured ones by 0.5 eV on average, and was about as often too wide as too narrow.", "r²SCAN+U can choose the wrong magnetic order, or give one to a crystal that really has none."], "values": {"is_altermagnet": false, "largest_spin_moment_within_a_sphere_μB": 3.58}, "structure": {"cell": {"a": 5.134, "b": 6.702, "c": 8.778, "beta": 92.13}, "sites": [["Na", "2e", 0.2243, 0.25, 0.0885], ["Na", "4f", 0.2603, 0.5121, 0.7318], ["Fe", "2e", 0.7884, 0.25, 0.6602], ["Si", "2e", 0.2774, 0.25, 0.4215], ["B", "2e", 0.7246, 0.25, 0.9327], ["O", "2e", 0.1177, 0.25, 0.5782], ["O", "2e", 0.5293, 0.25, 0.8185], ["O", "2e", 0.5904, 0.25, 0.4744], ["O", "2e", 0.6865, 0.25, 0.0813], ["O", "2e", 0.9651, 0.25, 0.8667], ["O", "4f", 0.2149, 0.0564, 0.3162]], "relaxed_in": "r²SCAN+U (U = 2.5 eV on Fe)", "starting_structure": "a calculated one from the Materials Project"}, "ground_state": {"method": "r²SCAN+U", "program": "dft", "energy_above_hull_meV_per_atom": 41, "magnetic_order": "antiferromagnetic"}, "notes_on_the_results": {"notes": ["In the calculated order, spins are opposed in half of the Fe–Fe pairs at 4.93 Å and in none at 5.13 Å. The real crystal's pattern can be another.", "It isn't an altermagnet, since a translation takes one spin's atoms to the other's, which makes the two spins' bands the same at every k-point. None of the orders that were searched is one."]}}